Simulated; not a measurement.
{"formula": "Ti2CoNi9", "space_group": "P4/mmm", "property": "magnetic moments under pressure", "method": {"name": "r²SCAN, from cells of slightly less and more volume with the shape and atoms relaxed, at 0 K", "program": "dft", "known_error": "In our tests of r²SCAN on three strongly magnetic metals, the net moment's fall with pressure was within 12% of the measured one in two of them, but three times too small in YFe₂, and in 29 crystals whose d ln m/d ln V was 1 or more, another meta-GGA found no magnetic order in half, and typically differed by a factor of two in the rest."}, "notes": ["The remaining notes are on the crystal's structure and ground state.", "r²SCAN puts the magnetic metals Cr, Fe and Co too low in energy beside many of their compounds, so one that has been made can seem unstable, most of all where that element is among its competing phases.", "r²SCAN can give a metal moments that are too large, or that the real one lacks, and can choose the wrong order."], "caution": "Some of these results are doubtful; see the notes after them.", "values": {"log_moment_slope_with_log_volume": 0.72, "hydrostatic_bulk_modulus_GPa": 212}, "structure": {"cell": {"a": 3.551, "c": 10.627}, "sites": [["Ti", "2g", 0, 0, 0.3294], ["Co", "1a", 0, 0, 0], ["Ni", "1c", 0.5, 0.5, 0], ["Ni", "2e", 0, 0.5, 0.5], ["Ni", "2h", 0.5, 0.5, 0.3318], ["Ni", "4i", 0, 0.5, 0.1618]], "relaxed_in": "r²SCAN", "starting_structure": "a calculated one from the Alexandria database"}, "ground_state": {"method": "r²SCAN", "program": "dft", "energy_above_hull_meV_per_atom": 36, "magnetic_order": "ferromagnetic", "kind_of_order_is_decided_in_this_method": false}, "notes_on_the_results": {"notes": ["With 2% less and more volume (steps of 0.02 in ln V), and the shape and atoms relaxed, in the same magnetic order, the pressure changes by +4.44 and −4.04 GPa, which is a bulk modulus of 212 GPa. Each 1% of volume changes a by 0.34% and c by 0.33%.", "The integral of the spin density's size, which is 0.46 μB per atom, changes by −1.42% when squeezed and by +1.45% when stretched, so d ln m/d ln V is 0.72. The net moment changes by −0.017 and +0.016 μB per formula unit.", "Its elastic constants didn't settle whether the structure is mechanically stable, and these results are for it with its symmetry kept.", "The remaining notes are on the crystal's structure and ground state.", "The magnetic order is undecided, since the lowest states are too close to rank with confidence."]}, "run_times": {"this_property": ["r²SCAN relaxation in a fixed cell, 5 runs (12 atoms, 726 k-points, spin-polarised): from 23 s (1 step) to 60 s (3 steps) on 16 vCPUs (Intel Xeon), summing to 3.2 min."]}}